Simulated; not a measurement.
{"fragment": "Mo(N(CH3)2)4", "formula": "MoC8H24N4", "covered_by": "H*, 18 in the cell, or 10.8 a nm²", "face": "Mo(321)", "about": "Part of a network of reactions for the thermal atomic layer deposition of Mo on itself. The slab was cut from the crystal at rev-vdW-DF2's lattice (a = 3.149 Å), and is 8.2 Å thick, with its lowest 45% of atoms held. It has narrow (110) terraces, between close-packed steps. In rev-vdW-DF2's tests of this slab with Cl, CO and an adatom, a finer k-mesh than the energies' moved an energy of adsorption by up to 0.02 eV (0.9%), a wider cell (where the site was the same) by 0.010 eV (0.5%), and more held layers by 0.007 eV (0.4%), where the percentages are of those energies' mean size.", "method": "Plane-wave PAW DFT in our DFT code. rev-vdW-DF2 made the structures and vibrations, from starts that learned potentials proposed, and r²SCAN+rVV10, optB88-vdW and RPBE are single points on those structures. optB88-vdW is close kin to rev-vdW-DF2, so their agreement shows little. RPBE has no dispersion, so it binds large fragments too weakly, to the slab and to each other. A star marks what is adsorbed. Energies are electronic, with no zero-point energy unless they say so. PET-MAD ran with D3 dispersion. The slab is Mo99, with its lowest 45 atoms held, in a cell of 1.67 nm² by 30 Å, with a dipole correction. Its k-mesh is 2×2 shifted for structures and 2×2 shifted for energies, which are extrapolated from a Gaussian smearing of 0.2 eV. Each energy had a search for lower electronic states. rev-vdW-DF2's also tested for a magnet, and the other methods have spin only where it found one. In a bond or a structure the slab's atoms are marked (s) and the layer's (l), and z is from the slab's highest atom under the layer alone. Atoms count as bonded within 1.22 times the sum of their covalent radii plus 0.1 Å, and hollows of different stacking aren't told apart. Wavenumbers are with the slab held still, so by the reduced mass the stretch of a bond to one of its atoms is too low, by up to about half where that atom is much the lighter. The layer is held still too, so the stretch of a heavy atom's bond to one of its light atoms can be several times too low. The layer's copies are spectators, and whatever the equation names is added to them. Every structure has that same count, which stay whole on the slab but are arranged anew, and its energy is taken against the layer alone, as its own search arranged it, which needn't be the lowest way. What is added can squeeze the spectators into the rest of a small cell, which can cost more than on a wide face at this coverage. Only a metal atom that is added, bare or in a complex, may bond to spectators, and not if one of its ligands is their like. Any other bond to one counts as another species, and so as another step. Whether such a layer would form, or last at a process's temperature, isn't tested here.", "the_layer_alone_in_rev-vdW-DF2": {"copies_by_their_bonds": {"H to 2 Mo": 9, "H to 3 Mo": 9}}, "known_errors": ["Against 9 binding energies of H, O and small molecules on Ru, Rh and Ir, derived from measurements, the mean absolute error was 0.33 eV (29% of the mean size) in rev-vdW-DF2, 0.49 (43%) in r²SCAN+rVV10, 0.33 (29%) in optB88-vdW and 0.29 (25%) in RPBE. In rev-vdW-DF2, all of them were too strong. RPBE's error is mostly that of NH₃ and two alkanes, which it binds too weakly or not at all. In rev-vdW-DF2, 7 differences between them of over 0.2 eV (0.61 on average) were 25% off, and 100% had the right sign. So rev-vdW-DF2 missed our pass mark (0.2 eV and 25%, with differences under 50% off and 85% right in sign). Trends between faces are barely tested. No measured case had a halogen, a precursor or a large ligand, or was on Mo or a compound.", "In all 26 whole reactions that were checked against tabulated enthalpies (of metal halides, carbonyls and RuO₄), all four methods put the way from the gaseous precursor to the film too far uphill, by a mean 1.6 to 1.9 eV a molecule (47% to 57% of the mean size). Their spread doesn't show this error, and how it's shared among the steps is unknown.", "That check is of clean faces. Among spectators only two values were checked, water's binding among O on Ru and CO's barrier to burning among O on Rh (with 0.44 of a layer, against the measured 0.5), and the mean absolute error was 0.18 eV (20% of the mean size) in rev-vdW-DF2, 0.33 (37%) in r²SCAN+rVV10, 0.18 (21%) in optB88-vdW and 0.27 (30%) in RPBE. These are too few for a pass.", "A lower arrangement may exist. A fragment that is no step's reactant has seldom had such a start.", "Of 161 random states and tops on covered faces, a search twice as long from another seed found one lower by over 0.1 eV for 29 (18%), by 1.12 eV at most, and only a higher one for 25. It found one for 1 of the 2 that had none.", "In 14 random cases with no spin in the narrower cells, VASP's r²SCAN+rVV10 gave the saddles' heights over their two ends within 0.008 eV of this program's on average (1.0% of their mean size), and 0.04 eV at worst."], "search": "The learned potential PET-MAD relaxed 56 starts, and then 32 changes to the lowest. The starts brought the free molecule down onto the layer or into a hole in it, or took its poses from the clean face, so a lower form may lie behind a barrier. One more had DFT's state on the clean face, held while the spectators settled. Another learned potential relaxed the lowest again. DFT relaxed 6 of the proposed structures.", "reaction": "Mo(N(CH3)2)4(g) → Mo(N(CH3)2)4*", "its_energy_eV": {"covered": {"rev-vdW-DF2": -2.92, "r²SCAN+rVV10": -3.31, "optB88-vdW": -2.8, "RPBE": 0.42, "range": "3.73 eV, 158% of their mean size (0.51 eV without RPBE)", "signs": "differ, but only by RPBE's"}, "clean": {"rev-vdW-DF2": -4.31, "r²SCAN+rVV10": -4.8, "optB88-vdW": -4.26, "RPBE": -0.95}}, "rise_from_the_clean_face_eV": {"rev-vdW-DF2": 1.4, "r²SCAN+rVV10": 1.49, "optB88-vdW": 1.46, "RPBE": 1.37, "range": "0.12 eV, 8% of their mean size (0.09 eV without RPBE)", "signs": "agree"}, "entrance": "PET-MAD pressed the molecule through the layer onto the slab and lifted it off in several ways, and DFT relaxed only the highest point of the lowest one or two, with the height of its centre held and springs that keep its bonds from stretching far, which can raise it. A point whose layer then moved by over 0.8 Å is passed over, so the easiest way in may be lower. It lay 3.6 Å from the slab, and at -0.96 eV against the free molecule in rev-vdW-DF2. So no clear barrier over the gas was seen, but the potential may hide one further in.", "in_rev-vdW-DF2": {"bonded": "Mo to 3 Mo; N to 1 Mo (×3)", "bonded_on_the_clean_face": "Mo to 4 Mo; N to 1 Mo (×3); C to 1 Mo (×2)", "bonds_to_the_slab_Å": {"Mo1–Mo(s)": [2.63, 2.83, 3.12], "N6–Mo(s)": [2.32], "N24–Mo(s)": [2.15], "N33–Mo(s)": [2.14]}, "own_bonds_Å": {"Mo1–N6": 2.05, "C2–N6": 1.48, "N6–C7": 1.48, "Mo1–N15": 2.04, "C11–N15": 1.45, "N15–C16": 1.46, "Mo1–N24": 2.1, "C20–N24": 1.47, "N24–C25": 1.48, "Mo1–N33": 2.14, "C29–N33": 1.48, "N33–C34": 1.48}, "bader_charge_e": -0.32, "bader_charges_e": {"Mo1": 1.4, "C2": 0.28, "N6": -1.07, "C7": 0.26, "C11": 0.34, "N15": -1.04, "C16": 0.32, "C20": 0.28, "N24": -1.11, "C25": 0.28, "C29": 0.27, "N33": -1.08, "C34": 0.28}, "work_function_eV": {"the_layer_alone": 5.09, "with_it": 3.42}, "wavenumbers_cm-1": "54 60 63 91 99 104 136 140 142 157 164 174 176 183 195 210 217 224 233 247 263 265 270 283 299 305 310 315 334 342 351 404 444 466 469 497 522 528 532 865 868 887 917 986 989 998 1023 1041 1051 1055 1061 1085 1090 1098 1100 1106 1107 1115 1118 1156 1177 1189 1210 1364 1368 1374 1380 1389 1390 1394 1398 1403 1408 1410 1413 1414 1419 1423 1426 1429 1437 1439 1442 1452 1459 1461 1477 2765 2798 2847 2855 2878 2881 2887 2890 2892 2911 2928 2939 2950 2956 2956 2979 2979 2996 3006 3026 3029 3030 3039 3093", "to_the_nearest_spectators_Å": ["H22–H(l) 2.08", "H5–H(l) 2.09", "H10–H(l) 2.23"], "structure_Å": "Mo1 0.00 0.00 2.22; C2 0.08 -2.96 2.39; H3 -0.96 -2.99 2.04; H4 0.10 -2.87 3.49; H5 0.55 -3.91 2.09; N6 0.80 -1.83 1.75; C7 2.20 -1.88 2.23; H8 2.76 -0.99 1.92; H9 2.24 -2.00 3.33; H10 2.72 -2.75 1.77; C11 -1.26 0.18 5.21; H12 -1.29 -0.67 5.93; H13 -2.25 0.25 4.75; H14 -1.10 1.10 5.81; N15 -0.19 -0.01 4.25; C16 1.05 -0.12 5.01; H17 1.93 -0.23 4.36; H18 1.02 -1.01 5.68; H19 1.22 0.77 5.66; C20 2.33 1.89 2.80; H21 2.92 1.00 2.59; H22 2.90 2.78 2.43; H23 2.23 2.03 3.89; N24 1.01 1.84 2.13; C25 0.22 3.00 2.60; H26 0.81 3.93 2.47; H27 -0.05 2.89 3.66; H28 -0.70 3.11 2.00; C29 -2.79 -1.11 2.75; H30 -2.22 -1.52 3.60; H31 -2.88 -1.94 2.02; H32 -3.80 -0.86 3.10; N33 -2.14 0.06 2.13; C34 -2.80 1.34 2.47; H35 -3.90 1.21 2.41; H36 -2.54 1.70 3.48; H37 -2.53 2.11 1.74; Mo(s) 0.44 -1.46 -0.51; Mo(s) -1.52 0.11 0.08; Mo(s) 0.93 1.52 0.01; H(l) 4.32 3.80 1.30; H(l) 0.83 -5.04 0.37; H(l) 3.83 -4.63 1.33"}, "doubts": ["Some of these results are doubtful; see the notes after them."], "notes_on_the_results": {"doubts": ["In rev-vdW-DF2 1 of 4 starts of Mo(N(CH3)2)4* on the clean face didn't stay as they were. The lowest of those became Mo(N(CH3)2)2* + 2 N(CH3)2*, 1.67 eV below the given state, which may be short-lived."]}, "run_times": ["a search for a fragment's layers with the learned potential PET-MAD (139 atoms): 1,909 s on 16 vCPUs (AMD EPYC).", "anneals by molecular dynamics, and relaxations with a learned potential, and not DFT (117 atoms): 124 s on one shared H100.", "relaxations with a learned potential, and not DFT, 2 runs (117 to 154 atoms): 2 s each on one shared H100.", "rev-vdW-DF2 relaxation of a slab in our DFT code, 10 runs (117 to 154 atoms): 101 to 3,994 s each on 16 vCPUs (AMD EPYC, Intel Xeon).", "rev-vdW-DF2 single point on a slab in our DFT code, with a search for lower electronic states, 8 runs (117 to 154 atoms): 72 to 1,506 s each on 16 vCPUs (AMD EPYC, Intel Xeon).", "a search for a fragment's poses with the learned potential PET-MAD (136 atoms): 3,778 s on 16 vCPUs (Intel Xeon).", "a search for a fragment's poses among spectators with the learned potential PET-MAD (154 atoms): 1,483 s on 16 vCPUs (AMD EPYC).", "a search for spectators' places around a held fragment with the learned potential PET-MAD (154 atoms): 231 s on 16 vCPUs (AMD EPYC).", "r²SCAN+rVV10 single point on a slab in our DFT code, with a search for lower electronic states, 3 runs (117 to 154 atoms): 363 to 843 s each on 16 vCPUs (AMD EPYC, Intel Xeon).", "optB88-vdW single point on a slab in our DFT code, with a search for lower electronic states, 4 runs (117 to 154 atoms): 83 to 1,715 s each on 16 vCPUs (AMD EPYC, Intel Xeon).", "RPBE single point on a slab in our DFT code, with a search for lower electronic states, 4 runs (117 to 154 atoms): 53 to 1,143 s each on 16 vCPUs (AMD EPYC, Intel Xeon).", "rev-vdW-DF2 force constants of an adsorbate by finite differences in our DFT code, 7 runs (154 atoms): 1,464 to 3,127 s each on 16 vCPUs (AMD EPYC, Intel Xeon).", "rev-vdW-DF2 relaxation with a molecule's height held in our DFT code, with the learned potential PET-MAD choosing the steps, 2 runs (154 atoms): 894 to 990 s each on 16 vCPUs (AMD EPYC).", "a single point in our DFT code, with no result as it passed its time limit: 10,804 s on 16 vCPUs (Intel Xeon).", "r²SCAN+rVV10 single point on a slab in our DFT code, with a search for lower electronic states (154 atoms): 3,140 s on 32 vCPUs (AMD EPYC)."]}